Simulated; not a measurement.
{"formula": "SrPtZn2Al", "space_group": "Imm2", "property": "electric field gradients and quadrupole couplings", "method": {"name": "r²SCAN", "program": "dft", "known_error": "These runs use's own PAW data, which differ from the ground state's."}, "notes": ["The gradients are for atoms at rest. Vzz is the tensor's principal value of largest size. A coupling is the size of eQVzz/h, for the isotope's tabulated quadrupole moment Q (Stone, IAEA, INDC(NDS)-0833, 2021). A site's number counts its element's sites in the structure's order.", "Spin–orbit coupling is left out, which can move the gradients at and beside Pt. In our tests it moved some heavy elements' by next to nothing, and Bi's in Bi₂Se₃ by over half.", "We haven't compared a gradient at Pt with measurement, so the known error doesn't cover it."], "caution": "Some of these results are doubtful; see the notes after them.", "values": {"sites": {"Sr": {"Vzz_1e21_V_per_m2": 4.45, "asymmetry": 0.34, "isotope": "87Sr", "quadrupole_coupling_size_MHz": 32.9, "highest_NQR_line_MHz": 5.42}, "Pt": {"Vzz_1e21_V_per_m2": -7.13, "asymmetry": 0.34, "Vzz_axis": "along c (towards a neighbouring Zn)"}, "Zn1": {"Vzz_1e21_V_per_m2": 4.22, "asymmetry": 0.83, "isotope": "67Zn", "quadrupole_coupling_size_MHz": 12.4, "highest_NQR_line_MHz": 3.38}, "Zn2": {"Vzz_1e21_V_per_m2": -4.09, "asymmetry": 0.4, "isotope": "67Zn", "quadrupole_coupling_size_MHz": 12.1, "highest_NQR_line_MHz": 3.52}, "Al": {"Vzz_1e21_V_per_m2": 1.83, "asymmetry": 0.07, "isotope": "27Al", "quadrupole_coupling_size_MHz": 6.5, "highest_NQR_line_MHz": 1.95}}}, "structure": {"cell": {"a": 4.194, "b": 4.383, "c": 10.945}, "sites": [["Sr", "2a", 0, 0, 0], ["Pt", "2a", 0, 0, 0.3782], ["Zn", "2a", 0, 0, 0.6133], ["Zn", "2b", 0, 0.5, 0.2532], ["Al", "2b", 0, 0.5, 0.7554]], "relaxed_in": "r²SCAN", "starting_structure": "a calculated one from the Alexandria database"}, "ground_state": {"method": "r²SCAN", "program": "dft", "energy_above_hull_meV_per_atom": 71, "magnetic_order": "none"}, "notes_on_the_results": {"notes": ["By Löwdin's projections in the DFT code, Pt's d orbitals hold 9.22 electrons, and dxy + dx²−y² − (dxz + dyz)/2 − dz² is +0.01, with z along the axis of Vzz. These counts move charge from anions to cations, so they compare only between sites with like neighbours, and to about 0.03 electron. A positive imbalance makes Vzz more positive, but uneven p orbitals, which aren't counted, often outweigh it.", "The gradient at Pt is what is left of large parts that cancel.", "At Sr, Zn1, Zn2 and Al, a coarser mesh of k-points may change the gradient by up to a quarter, or by 0.04 × 10²¹ V/m² where it is small.", "Where the asymmetry is near 1, Vzz's sign and axis say little."]}, "run_times": {"this_property": ["r²SCAN single point with electric field gradients (5 atoms, 3,840 k-points): 2.4 min on 4 vCPUs (Intel Xeon).", "r²SCAN single point with electric field gradients on a coarser k-mesh as a check (5 atoms, 1,944 k-points): 34 s on 4 vCPUs (Intel Xeon).", "r²SCAN single point (5 atoms, 864 k-points): 30 s on 4 vCPUs (AMD EPYC).", "Together these used 14 vCPU-minutes."]}}